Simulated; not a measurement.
{"material": "amorphous Co₆₀B₂₈Ni₁₂", "nominal_atomic_percent": {"B": 28.0, "Co": 60.0, "Ni": 12.0}, "how_its_cells_were_made": "The learned potential PET-OMat-S 1.0 cooled 4 melts of about 100 atoms (starting temperature 2500 to 3000 K) at 68 to 82 K/ps, with its pressure corrected to DFT's, to 45% of their starting temperature, and then to 300 K in a few ps. VASP, in r²SCAN at one k-point, with collinear spin from a ferromagnetic start, then relaxed each glass's atoms and volume at 0 K. So fast a quench leaves more disorder than a real glass has, and the composition may really crystallise or unmix.", "cell": "Number 1 of 4. One cell's values scatter about the glass's.", "atoms_in_the_cell": {"B": 28, "Co": 60, "Ni": 12}, "structure": {"method": "A learned potential's quench, relaxed in r²SCAN by VASP.", "cubic_cell_side_angstrom": 9.756, "positions_angstrom": {"B": [[5.95, 4.36, 4.91], [8.32, 1.4, 2.44], [5.23, 1.71, 7.58], [8.33, 5.2, 1.81], [7.91, 3.39, 8.96], [2.26, 3.4, 8.28], [9.59, 5.06, 6.81], [9.1, 8.86, 4.48], [7.06, 6.96, 9.59], [0.42, 8.36, 7.52], [7.33, 7.76, 6.57], [4.05, 9.45, 8.9], [1.68, 6.27, 9.22], [3.75, 3.09, 3.0], [6.87, 8.44, 2.55], [7.64, 0.07, 8.55], [2.87, 8.47, 2.6], [1.68, 7.49, 5.67], [2.87, 5.91, 6.12], [0.4, 7.39, 9.08], [2.2, 6.46, 3.0], [4.31, 8.82, 5.41], [1.01, 3.47, 1.94], [4.68, 6.63, 7.75], [3.06, 5.75, 0.47], [1.2, 9.36, 2.27], [1.71, 1.51, 5.13], [7.57, 3.32, 4.83]], "Co": [[5.99, 2.61, 5.98], [3.35, 7.17, 4.5], [7.27, 8.85, 0.58], [0.3, 0.79, 3.99], [0.39, 5.33, 2.54], [0.14, 9.24, 0.29], [2.82, 9.63, 4.35], [5.34, 0.66, 4.68], [3.87, 3.16, 7.11], [7.12, 3.0, 1.62], [7.27, 5.98, 5.43], [8.29, 1.38, 0.25], [4.98, 8.5, 3.39], [6.46, 0.65, 2.31], [7.6, 1.87, 7.61], [8.76, 9.17, 2.51], [3.23, 7.88, 6.92], [5.1, 5.88, 9.59], [9.26, 7.33, 5.78], [8.37, 8.03, 8.26], [5.72, 8.2, 8.53], [7.12, 8.44, 4.56], [9.52, 2.41, 5.76], [6.41, 6.72, 1.8], [9.0, 3.07, 3.2], [0.49, 1.44, 1.8], [7.64, 1.28, 4.45], [4.04, 0.95, 2.71], [5.66, 2.79, 3.59], [1.18, 1.84, 9.44], [3.93, 6.83, 1.96], [3.85, 3.86, 0.01], [1.39, 5.79, 4.69], [9.15, 5.47, 8.76], [7.74, 4.13, 6.87], [2.65, 2.4, 1.44], [5.86, 3.4, 8.59], [4.94, 8.89, 1.07], [8.79, 7.01, 0.92], [7.19, 4.98, 0.25], [3.68, 4.56, 4.56], [9.6, 0.68, 7.96], [5.03, 2.21, 1.12], [8.44, 6.83, 3.39], [6.82, 6.14, 7.79], [1.58, 3.14, 3.86], [8.49, 9.61, 6.21], [9.2, 4.68, 4.89], [1.14, 6.47, 7.33], [1.8, 1.79, 7.08], [6.26, 9.75, 6.77], [3.13, 5.39, 8.07], [1.53, 4.38, 0.07], [1.14, 9.42, 6.02], [2.02, 9.46, 8.33], [0.03, 3.27, 8.02], [3.57, 2.23, 4.97], [5.16, 4.55, 1.95], [3.54, 1.63, 8.96], [9.2, 3.63, 0.72]], "Ni": [[1.54, 7.33, 1.23], [1.69, 4.12, 6.33], [5.42, 6.12, 3.94], [5.44, 7.42, 6.08], [3.82, 0.5, 6.75], [7.22, 4.72, 3.34], [5.87, 0.81, 9.2], [2.74, 4.7, 2.21], [2.61, 9.72, 0.91], [3.42, 7.6, 9.33], [5.11, 5.01, 6.56], [1.0, 8.0, 3.71]]}}, "density": {"method": "The volume that VASP's r²SCAN gave after the learned potential's quench.", "known_error": "Against 31 measured amorphous metals it was 3% high on average, and its root-mean-square error in a change was 9%.", "g_per_cm3": 8.12}}